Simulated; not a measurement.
{"material": "amorphous Ge₂₅Se₇₅", "nominal_atomic_percent": {"Ge": 25.0, "Se": 75.0}, "how_its_cells_were_made": "A learned potential (a NEP) cooled 6 melts of about 100 atoms (starting temperature 1200 K) at 0.7 K/ps, under 0.3 GPa, and another, PET-MAD, annealed them. VASP, in r²SCAN+rVV10 without spin, then relaxed each glass's atoms and volume at 0 K. The melts were cooled under a load, which was chosen to bring six trial glasses near their measured densities. So fast a quench leaves more disorder than a real glass has, and the composition may really crystallise or unmix.", "cell": "Number 3 of 6. One cell's values scatter about the glass's.", "atoms_in_the_cell": {"Ge": 25, "Se": 75}, "structure": {"method": "A learned potential's quench, last relaxed in r²SCAN+rVV10 by our DFT code.", "cubic_cell_side_angstrom": 14.591, "positions_angstrom": {"Ge": [[11.4, 3.85, 4.37], [4.43, 7.62, 1.52], [5.66, 1.05, 9.24], [10.22, 5.75, 13.38], [2.92, 8.45, 7.74], [2.12, 0.3, 2.75], [6.38, 5.26, 14.24], [7.21, 11.91, 14.01], [9.08, 5.29, 1.97], [1.46, 5.56, 0.95], [5.85, 13.01, 10.79], [13.19, 6.96, 5.04], [6.2, 7.35, 8.29], [4.39, 13.63, 1.08], [2.11, 4.53, 12.11], [0.75, 9.17, 1.18], [5.52, 3.66, 7.63], [12.82, 1.8, 7.1], [10.88, 11.01, 5.36], [1.06, 11.0, 9.47], [12.52, 9.83, 8.43], [8.4, 14.33, 4.49], [13.91, 11.75, 0.26], [9.89, 7.73, 10.31], [0.04, 3.16, 9.69]], "Se": [[12.06, 6.66, 7.1], [5.58, 2.09, 4.35], [9.49, 12.09, 7.0], [6.31, 10.53, 2.59], [13.53, 7.68, 8.67], [3.02, 9.51, 1.8], [11.15, 2.09, 2.72], [7.91, 12.36, 11.79], [1.31, 1.49, 10.72], [0.97, 8.92, 10.64], [2.06, 6.55, 6.56], [10.08, 3.14, 0.91], [0.04, 3.28, 7.32], [9.83, 14.36, 6.41], [5.12, 8.97, 6.94], [0.18, 9.97, 13.6], [6.79, 4.85, 1.97], [3.32, 12.87, 3.08], [4.64, 5.6, 8.73], [10.79, 2.87, 6.42], [11.82, 12.51, 13.98], [8.06, 8.24, 11.72], [10.23, 9.76, 9.08], [9.54, 5.32, 4.25], [0.72, 3.43, 1.07], [11.57, 6.83, 11.76], [12.19, 0.94, 9.23], [4.97, 3.43, 13.78], [3.89, 2.01, 7.99], [9.36, 13.04, 2.72], [5.6, 4.21, 5.33], [9.84, 7.11, 0.7], [6.76, 13.82, 0.82], [0.39, 13.85, 14.49], [11.89, 8.25, 3.46], [9.33, 5.78, 9.05], [13.39, 11.57, 9.83], [8.23, 4.54, 12.87], [3.43, 5.66, 2.33], [1.08, 5.23, 10.09], [6.66, 9.01, 9.98], [0.9, 7.64, 4.84], [1.77, 6.49, 13.39], [11.78, 4.07, 14.13], [13.36, 0.04, 5.58], [1.04, 2.56, 12.93], [5.43, 7.38, 13.87], [6.36, 8.17, 2.84], [1.99, 1.67, 4.68], [10.57, 10.61, 13.4], [7.03, 11.06, 4.83], [7.82, 1.86, 3.59], [5.0, 0.52, 11.47], [8.86, 10.52, 0.44], [3.69, 12.38, 13.78], [12.32, 3.02, 10.31], [14.29, 7.11, 1.61], [13.51, 4.76, 4.05], [1.09, 14.51, 5.96], [5.24, 10.63, 14.03], [6.32, 13.27, 5.01], [1.74, 10.45, 7.26], [7.34, 2.7, 8.81], [14.33, 10.91, 2.44], [4.21, 11.26, 10.65], [9.94, 8.96, 4.55], [13.02, 10.5, 6.2], [8.2, 6.71, 7.21], [3.07, 8.09, 10.11], [2.35, 12.74, 10.39], [3.44, 1.21, 1.01], [6.44, 13.52, 8.56], [11.46, 12.52, 3.61], [14.45, 0.11, 2.01], [4.42, 4.13, 11.6]]}}, "density": {"method": "The volume that VASP's r²SCAN+rVV10 gave after the learned potential's quench.", "known_error": "It was about 4% under the measured density in 32 chalcogenide glasses and films.", "g_per_cm3": 4.14}, "thermal_conductivity": {"method": "Calculated by the harmonic theory of Allen and Feldman, in r²SCAN+rVV10 without spin, by our plane-wave PAW DFT code. That relaxed the cell's atoms again at its volume, to 0.003 eV/Å, and found its force constants by perturbation theory, at 300 eV and Γ. They were interpolated to 4×4×4 wavevectors, with the long-ranged forces of the Born charges. A mode's diffusivity sums its couplings to the others by the heat flux, and we gave that sum's delta function a Gaussian's standard deviation of 0.39 meV, which is four spacings of the lower half of the modes. The modes have Bose–Einstein statistics, and the structure is frozen at every temperature. Anharmonicity, the long free paths of sound waves, any electrons' heat and a film's interfaces are left out.", "known_error": "It usually reads low, and it failed its check on changes. For about 35 chalcogenide glasses and films at room temperature, it gave a median of about 0.75 of the measured value, and 0.6 to 1.15 for eight in ten. Most bulk selenides read about 0.7, as did Ge₂Sb₂Te₅, the best-measured film, while one laboratory's films and two Te-rich glasses mostly read high. It followed the changes among bulk Ge–Ga–Se glasses, but among like tellurides it did worse than assuming none. Other temperatures are unchecked, and many such glasses soften or crystallise below 600 K.", "at_300_k_w_per_m_k": 0.139, "along_x_y_and_z_at_300_k_w_per_m_k": [0.151, 0.121, 0.145], "by_temperature_w_per_m_k": {"100 K": 0.123, "150 K": 0.132, "200 K": 0.136, "250 K": 0.138, "300 K": 0.139, "400 K": 0.141, "500 K": 0.141, "600 K": 0.141}}, "dielectric_response": {"method": "Perturbation theory in r²SCAN+rVV10 by our DFT code, on one shifted k-point, with the ions' part from the harmonic modes at Γ. One soft mode can dominate that part in a cell.", "known_error": "These weren't checked against measurements, and defect levels in a quenched cell's gap can inflate them. In 99 chalcogenide cells the electronic constant was a median 6% above that of a method in VASP, and the static one 9%.", "electronic_dielectric_constant": 6.4, "static_dielectric_constant": 8.55, "mean_born_charges_e": {"Ge": 2.35, "Se": -0.78}}, "run_times": ["r²SCAN+rVV10 relaxation, perturbation theory with a field and Allen–Feldman sums in our DFT code (100 atoms): 1,124 s on 16 vCPUs (AMD EPYC)."]}